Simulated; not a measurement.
{"formula": "Ga5P3Se3", "space_group": "Pmm2", "property": "lattice thermal conductivity", "of": {"temperature_K": 600}, "method": {"name": "the phonons' Boltzmann equation with three-phonon, four-phonon and isotope scattering, and wave-like tunnelling between branches, on forces from r²SCAN", "program": "The DFT code, phono3py 4.13 and FourPhonon 1.3, with our own scripts for the force constants", "known_error": "In our test of r²SCAN near 300 K on 44 crystals that are bonded in three dimensions, it lay typically 13% above single crystals' measured values and 50% above polycrystals', and one in ten was off by a factor of 2."}, "notes": ["The crystal is taken as perfectly ordered, and any mixing of its elements on one kind of site, as in a solid solution, would usually lower the conductivity, and greatly if their masses differ widely.", "The conductivity is a mean over directions, for the perfect lattice as it is at 0 K, whether or not that survives to this temperature.", "The force constants were fitted to the forces in 128 randomly displaced supercells, with Born charges found by perturbation theory with r²SCAN.", "The strongest bonds set the cubic forces' share, which says little of a loosely held atom.", "The carriers' medians are weighted by the heat that each mode carries, and that of the free path needn't be the product of the other two. These medians follow whichever modes still carry the heat, so more scattering can raise them.", "The carriers' speed along a direction is only its part that way, and the figures that name no direction are of the mean.", "Branches are counted from the lowest at each wavevector.", "The phonons' mesh has 825 wavevectors, and a listed mode's share of the heat is that of all its equivalent wavevectors together. The modes nearest Γ also stand for the longer waves that the mesh misses, so their shares, and those of the lowest frequencies, depend on the mesh. The four-phonon rates are sampled at random, so the lifetime and share of a mode that is scattered mostly that way can be far off.", "Tunnelling between branches is in the conductivity, and is left out of the shares of the heat and of the medians.", "An element's sites are numbered in the order in which the structure lists them.", "Wavevectors q are in the reciprocal axes of the conventional cell."], "structure": {"cell": {"a": 3.86, "b": 11.578, "c": 5.509}, "sites": [["Ga", "1a", 0, 0, 0], ["Ga", "2g", 0, 0.3365, 0.0084], ["Ga", "2h", 0.5, 0.1632, 0.4969], ["P", "1c", 0.5, 0, 0.7516], ["P", "2g", 0, 0.1667, 0.2493], ["Se", "1b", 0, 0.5, 0.2591], ["Se", "2h", 0.5, 0.3412, 0.7306]], "relaxed_in": "r²SCAN", "starting_structure": "a calculated one, made by putting other elements into a structure from the Materials Project or the Crystallography Open Database and relaxing it with the learned potential PET-OMat"}, "values": {"conductivity_W_per_m_K": 5.2, "conductivity_by_axis_W_per_m_K": {"a": 7.5, "b": 3.6, "c": 4.5}, "isotopically_pure_conductivity_W_per_m_K": 5.3, "conductivity_in_100_nm_grains_W_per_m_K": 3.3, "conductivity_by_axis_within_one_100_nm_grain_W_per_m_K": {"a": 5.1, "b": 2.0, "c": 2.6}, "frequency_below_which_heat_is_carried_in_100_nm_grains_cm-1": {"50%": 67, "90%": 138}, "percent_of_heat_by_the_lowest_three_branches_in_100_nm_grains": 52, "lattice_thermal_diffusivity_mm2_per_s": 2.9, "isochoric_heat_capacity_MJ_per_m3_K": 1.8, "heat_carriers": {"median_free_path_nm": 51, "median_speed_km_per_s": 2.3, "median_lifetime_ps": 21, "percent_of_heat_capacity_that_carries_half_the_heat": 1.1}, "heat_carriers_along_the_best_direction": {"median_speed_km_per_s": 1.8, "median_lifetime_ps": 15, "percent_of_heat_capacity_that_carries_half_the_heat": 1.4}, "heat_carriers_along_the_worst_direction": {"median_speed_km_per_s": 1.7, "median_lifetime_ps": 29, "percent_of_heat_capacity_that_carries_half_the_heat": 0.28}, "frequency_below_which_heat_is_carried_cm-1": {"50%": 49, "90%": 115}, "percent_of_heat_by_frequency_cm-1": {"0 to 20": 8, "20 to 40": 34, "40 to 60": 17, "60 to 80": 17, "80 to 100": 10, "100 to 120": 5, "120 to 140": 3, "140 to 160": 2, "over 160": 4}, "percent_of_heat_by_branch": {"1": 28, "2": 23, "3": 17, "4": 4, "5": 4, "6": 5, "7 to 33": 21}, "modes_that_carry_the_most_heat": [{"branch": 3, "at": "q = (0, 0, 1/11)", "equivalent_wavevectors": 2, "frequency_cm-1": 25, "speed_km_per_s": 4.5, "lifetime_ps": 100, "percent_of_heat": 2.9}, {"branch": 3, "at": "q = (0, 1/5, 0)", "equivalent_wavevectors": 2, "frequency_cm-1": 29, "speed_km_per_s": 4.8, "lifetime_ps": 67, "percent_of_heat": 2.4}, {"branch": 1, "at": "q = (0, 1/5, 1/11)", "equivalent_wavevectors": 4, "frequency_cm-1": 21, "speed_km_per_s": 2.5, "lifetime_ps": 130, "percent_of_heat": 2.1}, {"branch": 1, "at": "q = (1/15, 1/5, 1/11)", "equivalent_wavevectors": 8, "frequency_cm-1": 23, "speed_km_per_s": 2.4, "lifetime_ps": 76, "percent_of_heat": 2.1}, {"branch": 3, "at": "q = (1/15, 0, 0)", "equivalent_wavevectors": 2, "frequency_cm-1": 30, "speed_km_per_s": 4.9, "lifetime_ps": 55, "percent_of_heat": 2.0}, {"branch": 3, "at": "q = (1/15, 1/5, 0)", "equivalent_wavevectors": 4, "frequency_cm-1": 35, "speed_km_per_s": 4.1, "lifetime_ps": 39, "percent_of_heat": 1.8}, {"branch": 1, "at": "q = (1/15, 1/5, 0)", "equivalent_wavevectors": 4, "frequency_cm-1": 23, "speed_km_per_s": 2.8, "lifetime_ps": 72, "percent_of_heat": 1.5}, {"branch": 2, "at": "q = (1/15, 0, 0)", "equivalent_wavevectors": 2, "frequency_cm-1": 19, "speed_km_per_s": 3.3, "lifetime_ps": 88, "percent_of_heat": 1.5}], "heat_capacity_weighted_anharmonic_linewidth_percent_of_frequency": 1.9, "cubic_forces_at_classical_thermal_displacements_percent_of_harmonic": 22, "four_phonon_percent_of_heat_carrying_phonons_scattering": 23, "tunnelling_percent_of_conductivity": 3}, "ground_state": {"method": "r²SCAN", "program": "dft", "energy_above_hull_meV_per_atom": 6, "magnetic_order": "none"}, "notes_on_the_results": {"notes": ["The conductivity would be 45% higher without four-phonon scattering, and 1% lower in the relaxation-time approximation.", "Our own correction for the longest sound waves, which phono3py's mesh samples poorly, gives 11% of the conductivity.", "The grains' walls are taken to scatter every phonon. The conductivity in grains includes 0.14 W/(m K) of tunnelling, which was calculated again with the walls' scattering added to the modes' widths. The values by axis within one grain include tunnelling.", "By the fitted force constants, the lowest optical mode at Γ is 49 cm⁻¹, moving the atoms mostly along a, with 89% of its kinetic energy on Se (88% on Se1); and the lowest mode of the waves that double the cell, at q = (0, 1/2, 0), is 23 cm⁻¹, moving the atoms mostly along a, with 60% of its kinetic energy on Ga (27% on Ga3 and 19% on Ga2), 22% on Se (22% on Se2) and 18% on P (12% on P2). Under 40 cm⁻¹ the fit can be off by tens of cm⁻¹, and can hide a weak instability. A mode can be low because its atoms are heavy, so these shares needn't show which atom is held most loosely.", "A separate calculation of its harmonic spectrum, by frozen waves, found no imaginary mode at its own wavevectors.", "The remaining notes are on the crystal's structure and ground state.", "At its size, the gap in r²SCAN is typically 20 to 40% too narrow, by our tests, and can be under half the real one."]}, "run_times": {"this_property": ["Drawing of randomly displaced supercells: 2 s on 4 vCPUs (AMD EPYC).", "r²SCAN single point, 128 runs: from 7 s (33 atoms, 12 k-points) to 26 s (55 atoms, 10 k-points) on 16 vCPUs, summing to 30 min.", "r²SCAN single point, 4 runs (33 atoms, 10 k-points): 14 to 16 s each on 4 vCPUs (AMD EPYC), summing to 60 s.", "r²SCAN DFPT permittivity and Born charges with their ground state (11 atoms, 100 k-points, 384-point k-mesh for the density and further k-points of its own for the field's response): 65 s on 16 vCPUs (AMD EPYC).", "phono3py and FourPhonon, phonon Boltzmann transport with three-phonon scattering and randomly sampled four-phonon processes, after a fit of force constants to given forces (11 atoms, 825 three-phonon q-points): 3.2 min on 16 vCPUs (AMD EPYC).", "Together these used 9.3 vCPU-hours."]}}